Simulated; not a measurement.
{"series": "Ions by the loss of dmae from AlMeₙ(dmae), in the gas", "what_changes": "the number of Me ligands, n", "about": "These values are gathered from the members' own records, and the series may have further members that aren't given here. A pair of members is compared in the methods that have both. The methods disagree on it if two put it in opposite orders, each by more than any stated margin, and it's otherwise too close to tell if one is within that margin. Signs are counted likewise. A percentage is null where the mean size is within the margin. Agreement between methods doesn't show that they're right.", "quantities": [{"quantity": "the threshold at 0 K of dissociative attachment, with the electron on what is lost, in eV", "methods_and_checks": ["A threshold is the least energy that an electron has to bring for the parts at rest, with no barrier or resonance calculated, and a negative one means that the step gives out energy. Single points in PySCF, in a triple-zeta basis with diffuse functions (quadruple zeta for CCSD(T)), on ωB97X-D3(BJ) structures, with a shared spin–orbit shift and, unless the value is vertical, zero-point energy. A member may never have been made. Each ion has the lowest form that any start reached. Other isomers weren't searched for, and may lie lower. Thresholds of attachment aren't checked against measurements."], "members": [{"member": "e⁻ + Al(dmae) → Al + dmae⁻", "ωB97M-V": 3.59, "PBE0-D3(BJ)": 3.45, "r²SCAN-D4": 3.4, "B2GP-PLYP-D3(BJ)": 3.56, "CCSD(T)": 3.55}, {"member": "e⁻ + AlMe(dmae) → AlMe + dmae⁻", "ωB97M-V": 2.14, "PBE0-D3(BJ)": 2.39, "r²SCAN-D4": 2.51, "B2GP-PLYP-D3(BJ)": 2.38, "CCSD(T)": 2.32}, {"member": "e⁻ + AlMe2(dmae) → AlMe2 + dmae⁻", "ωB97M-V": 4.22, "PBE0-D3(BJ)": 3.96, "r²SCAN-D4": 3.91, "B2GP-PLYP-D3(BJ)": 4.16, "CCSD(T)": 4.2}], "agreement": {"margin": 0.05, "all methods": {"on_each_member's_sign": {"agree": 3, "disagree": 0}, "on_each_pair's_order": {"agree": 3, "disagree": 0}}, "PBE0-D3(BJ) against ωB97M-V": {"on_each_member's_sign": {"agree": 3, "disagree": 0}, "on_each_pair's_order": {"agree": 3, "disagree": 0}, "mean_difference": -0.05, "mean_absolute_difference_as_percent_of_the_mean_size": 6.5, "mean_absolute_difference_in_changes_between_members_as_percent_of_their_mean_size": 24.5}, "r²SCAN-D4 against ωB97M-V": {"on_each_member's_sign": {"agree": 3, "disagree": 0}, "on_each_pair's_order": {"agree": 3, "disagree": 0}, "mean_difference": -0.0433, "mean_absolute_difference_as_percent_of_the_mean_size": 8.7, "mean_absolute_difference_in_changes_between_members_as_percent_of_their_mean_size": 32.7}, "B2GP-PLYP-D3(BJ) against ωB97M-V": {"on_each_member's_sign": {"agree": 3, "disagree": 0}, "on_each_pair's_order": {"agree": 3, "disagree": 0}, "mean_difference": 0.05, "mean_absolute_difference_as_percent_of_the_mean_size": 3.3, "mean_absolute_difference_in_changes_between_members_as_percent_of_their_mean_size": 14.4}, "CCSD(T) against ωB97M-V": {"on_each_member's_sign": {"agree": 3, "disagree": 0}, "on_each_pair's_order": {"agree": 3, "disagree": 0}, "mean_difference": 0.04, "mean_absolute_difference_as_percent_of_the_mean_size": 2.4, "mean_absolute_difference_in_changes_between_members_as_percent_of_their_mean_size": 10.6}}}, {"quantity": "the threshold at 0 K of dissociative ionisation, in eV", "methods_and_checks": ["A threshold is the least energy that an electron has to bring for the parts at rest, with no barrier or resonance calculated, and a negative one means that the step gives out energy. Single points in PySCF, in a triple-zeta basis with diffuse functions (quadruple zeta for CCSD(T)), on ωB97X-D3(BJ) structures, with a shared spin–orbit shift and, unless the value is vertical, zero-point energy. A member may never have been made. Each ion has the lowest form that any start reached. Other isomers weren't searched for, and may lie lower. The check that follows covers only the members that are marked as within it. On 16 measured thresholds of dissociative ionisation (of halomethanes, three hydrides and three carbonyls), ωB97M-V is off by a mean of 0.25 eV (2.1%), which passes the limit of 3% that was set beforehand, as do its trends."], "members": [{"member": "e⁻ + Al(dmae) → Al⁺ + dmae + 2 e⁻", "note": "ωB97M-V is 0.38 eV from CCSD(T) for this value, so the main value is unsure.", "ωB97M-V": 10.98, "PBE0-D3(BJ)": 11.1, "r²SCAN-D4": 11.06, "B2GP-PLYP-D3(BJ)": 11.26, "CCSD(T)": 11.36}, {"member": "e⁻ + AlMe(dmae) → AlMe⁺ + dmae + 2 e⁻", "note": "ωB97M-V is 0.40 eV from CCSD(T) for this value, so the main value is unsure.", "ωB97M-V": 11.61, "PBE0-D3(BJ)": 11.6, "r²SCAN-D4": 11.57, "B2GP-PLYP-D3(BJ)": 11.87, "CCSD(T)": 12.01}, {"member": "e⁻ + AlMe2(dmae) → AlMe2⁺ + dmae + 2 e⁻", "ωB97M-V": 11.95, "PBE0-D3(BJ)": 11.72, "r²SCAN-D4": 11.68, "B2GP-PLYP-D3(BJ)": 12.09, "CCSD(T)": 12.21}], "agreement": {"margin": 0.05, "all methods": {"on_each_member's_sign": {"agree": 3, "disagree": 0}, "on_each_pair's_order": {"agree": 3, "disagree": 0}}, "PBE0-D3(BJ) against ωB97M-V": {"on_each_member's_sign": {"agree": 3, "disagree": 0}, "on_each_pair's_order": {"agree": 3, "disagree": 0}, "mean_difference": -0.04, "mean_absolute_difference_as_percent_of_the_mean_size": 1.0, "mean_absolute_difference_in_changes_between_members_as_percent_of_their_mean_size": 36.1}, "r²SCAN-D4 against ωB97M-V": {"on_each_member's_sign": {"agree": 3, "disagree": 0}, "on_each_pair's_order": {"agree": 3, "disagree": 0}, "mean_difference": -0.0767, "mean_absolute_difference_as_percent_of_the_mean_size": 1.1, "mean_absolute_difference_in_changes_between_members_as_percent_of_their_mean_size": 36.1}, "B2GP-PLYP-D3(BJ) against ωB97M-V": {"on_each_member's_sign": {"agree": 3, "disagree": 0}, "on_each_pair's_order": {"agree": 3, "disagree": 0}, "mean_difference": 0.227, "mean_absolute_difference_as_percent_of_the_mean_size": 2.0, "mean_absolute_difference_in_changes_between_members_as_percent_of_their_mean_size": 14.4}, "CCSD(T) against ωB97M-V": {"on_each_member's_sign": {"agree": 3, "disagree": 0}, "on_each_pair's_order": {"agree": 3, "disagree": 0}, "mean_difference": 0.347, "mean_absolute_difference_as_percent_of_the_mean_size": 3.0, "mean_absolute_difference_in_changes_between_members_as_percent_of_their_mean_size": 14.4}}}, {"quantity": "the threshold at 0 K of dissociative attachment, with the electron on what remains, in eV", "methods_and_checks": ["A threshold is the least energy that an electron has to bring for the parts at rest, with no barrier or resonance calculated, and a negative one means that the step gives out energy. Single points in PySCF, in a triple-zeta basis with diffuse functions (quadruple zeta for CCSD(T)), on ωB97X-D3(BJ) structures, with a shared spin–orbit shift and, unless the value is vertical, zero-point energy. A member may never have been made. Each ion has the lowest form that any start reached. Other isomers weren't searched for, and may lie lower. Thresholds of attachment aren't checked against measurements."], "members": [{"member": "e⁻ + Al(dmae) → Al⁻ + dmae", "ωB97M-V": 5.0, "PBE0-D3(BJ)": 4.51, "r²SCAN-D4": 4.32, "B2GP-PLYP-D3(BJ)": 5.08, "CCSD(T)": 4.96}, {"member": "e⁻ + AlMe2(dmae) → AlMe2⁻ + dmae", "ωB97M-V": 5.03, "PBE0-D3(BJ)": 4.75, "r²SCAN-D4": 4.7, "B2GP-PLYP-D3(BJ)": 5.18, "CCSD(T)": 5.06}], "agreement": {"margin": 0.05, "all methods": {"on_each_member's_sign": {"agree": 2, "disagree": 0}, "on_each_pair's_order": {"agree": 0, "disagree": 0, "too_close_to_tell": 1}}, "PBE0-D3(BJ) against ωB97M-V": {"on_each_member's_sign": {"agree": 2, "disagree": 0}, "on_each_pair's_order": {"agree": 0, "disagree": 0, "too_close_to_tell": 1}, "mean_difference": -0.385, "mean_absolute_difference_as_percent_of_the_mean_size": 7.7, "mean_absolute_difference_in_changes_between_members_as_percent_of_their_mean_size": null}, "r²SCAN-D4 against ωB97M-V": {"on_each_member's_sign": {"agree": 2, "disagree": 0}, "on_each_pair's_order": {"agree": 0, "disagree": 0, "too_close_to_tell": 1}, "mean_difference": -0.505, "mean_absolute_difference_as_percent_of_the_mean_size": 10.1, "mean_absolute_difference_in_changes_between_members_as_percent_of_their_mean_size": null}, "B2GP-PLYP-D3(BJ) against ωB97M-V": {"on_each_member's_sign": {"agree": 2, "disagree": 0}, "on_each_pair's_order": {"agree": 0, "disagree": 0, "too_close_to_tell": 1}, "mean_difference": 0.115, "mean_absolute_difference_as_percent_of_the_mean_size": 2.3, "mean_absolute_difference_in_changes_between_members_as_percent_of_their_mean_size": null}, "CCSD(T) against ωB97M-V": {"on_each_member's_sign": {"agree": 2, "disagree": 0}, "on_each_pair's_order": {"agree": 0, "disagree": 0, "too_close_to_tell": 1}, "mean_difference": -0.005, "mean_absolute_difference_as_percent_of_the_mean_size": 0.7, "mean_absolute_difference_in_changes_between_members_as_percent_of_their_mean_size": null}}}]}